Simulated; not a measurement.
{"formula": "Ba3CrNp2O9", "space_group": "Cm", "property": "magnetic ordering temperature, exchange couplings and magnons", "method": {"name": "r²SCAN+U (U = 1 eV on Cr and 1 eV on Np) fit to collinear orders' energies, with a classical Monte Carlo", "program": "The DFT code and UppASD 6.0.2", "known_error": "On oxides and fluorides with a U it was mostly too low, and came within a quarter of the measured ordering temperature for 7 of 9 in our first test but only 1 of 11 in a second, where it gave 0.1 to 2 times the measured one, and it was far too high for a ferromagnetic iodide."}, "notes": ["The couplings are from the energies of collinear orders, with the relaxed crystal held. 23 runs were made, in cells of up to 60 atoms. The k-meshes have 12 to 24 points.", "The Curie–Weiss temperature is much rougher than an ordering temperature, and can have the wrong sign where couplings compete.", "With a U the couplings and magnons may still be too strong. Classical spins order too low, which can hide that in the temperature.", "An element's sites are numbered as they come in the structure.", "The remaining notes are on the crystal's structure and ground state.", "The ground state's moments on neptunium are the spins alone, without the orbital moments that spin–orbit coupling brings. The real moments on neptunium, and their order, may be quite different, or they may vanish.", "In our tests on oxides, the gap in r²SCAN with a U missed measured ones by 0.5 eV on average, and was about as often too wide as too narrow.", "With spin–orbit coupling a gap in r²SCAN+U is usually too narrow, so it needn't be nearer the real one than the gap without.", "r²SCAN+U can choose the wrong magnetic order, or give one to a crystal that really has none.", "With a U, an order of the d orbitals can distort a crystal far more than it really does."], "structure": {"cell": {"a": 10.4, "b": 5.982, "c": 7.386, "beta": 90.17}, "sites": [["Ba", "2a", 0, 0, 0], ["Ba", "2a", 0.3318, 0, 0.3141], ["Ba", "2a", 0.6655, 0, 0.6551], ["Cr", "2a", 0.6656, 0, 0.1591], ["Np", "2a", 0.3329, 0, 0.8394], ["Np", "2a", 0.9993, 0, 0.4751], ["O", "2a", 0.1694, 0, 0.6633], ["O", "2a", 0.5033, 0, 0.9982], ["O", "2a", 0.823, 0, 0.3128], ["O", "4b", 0.0871, 0.2637, 0.3126], ["O", "4b", 0.2456, 0.2561, 0.9976], ["O", "4b", 0.4167, 0.245, 0.6652]], "relaxed_in": "r²SCAN+U (U = 1 eV on Cr and 1 eV on Np)", "starting_structure": "a calculated one from the Alexandria database"}, "values": {"neel_temperature_K": null}, "ground_state": {"method": "r²SCAN+U", "program": "dft", "energy_above_hull_meV_per_atom": 28, "magnetic_order": "antiferromagnetic"}, "notes_on_the_results": {"notes": ["Because of the f moments of Np, none of the figures below is given as a value.", "They are fitted to E = −Σ J e·e over pairs of unit vectors, so a positive J favours parallel spins. There are 16 couplings, out to 6.1 Å, which take in those of longer bonds. Of the couplings, 9 are too small to tell from none, and taken as none. The fit has no separate term for one bond within that reach, at 6.12 Å, so its coupling is either missing or taken in by others. The fit misses the energies by 0.33 meV per spin, where those energies span 23 meV per spin. With only 7 of the couplings it misses by 0.51, so the others may be standing in for something else, and the results are rough. The spins are Cr 3.0, Np1 2.0 and Np2 3.0 μB, by the orders' net moments. Spin–orbit coupling is left out, and the functional describes the f moments of Np badly, so what follows may be far from the truth.", "The chief couplings in meV, each with the first atom's number of such neighbours and how their spins lie: Cr–Np2 −8.6 (2 at 4.17 Å, opposed), −8.3 (1 at 4.17 Å, opposed); Cr–Np1 −2.5 (1 at 4.19 Å, opposed), −2.4 (2 at 4.19 Å, opposed); Np1–Np2 −1.2 (1 at 4.38 Å, opposed), −0.41 (2 at 4.38 Å, opposed); Cr–Cr −0.9 (4 at 6.00 Å, parallel).", "All of one atom's couplings add up to: Cr +29.1, Np1 +9.30, Np2 +27.6 meV. In such a sum each counts as positive where it favours this order. In the model, parallel spins lie 23 meV per spin above this order, with the structure held.", "In the model this order is stable against every small turn, so no spiral, canting or other order lies lower.", "In a classical Monte Carlo (UppASD) it orders at 52 K, against 98 K in mean field. The Curie–Weiss temperature is −107 K for these classical spins.", "Magnons, by UppASD's linear spin-wave theory without anisotropy: their band is 19 meV wide, and long waves travel at 4.7 km/s in the fastest direction and 3.0 in the slowest.", "With the same couplings, quantum spins that all had one S would have mean-field and Curie–Weiss temperatures (S + 1)/S times as large as these classical ones. But the model's moments differ in size, and if the real spins do too, no such factor holds.", "The remaining notes are on the crystal's structure and ground state.", "The crystal's structure is within 0.1 Å of space group P-3m1.", "The crystal's relaxation began in space group P-3m1 with 15 atoms in the primitive cell, and didn't keep that symmetry."]}, "run_times": {"this_property": ["r²SCAN+U single point, 23 runs (spin-polarised): from 32 s (30 atoms, 24 k-points) to 6.8 min (60 atoms, 12 k-points) on 16 vCPUs, summing to 62 min.", "UppASD, classical Heisenberg Monte Carlo temperature scan with the model's ground state and spin waves (6 spins and 22 couplings per cell, supercells of some thousands of spins): 28 s on 16 vCPUs (AMD EPYC).", "Together these used 17 vCPU-hours."]}}